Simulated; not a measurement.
{"formula": "AgScTe2", "space_group": "P-42_1m", "property": "lattice thermal conductivity", "of": {"temperature_K": 300}, "method": {"name": "the phonons' Boltzmann equation with three-phonon, four-phonon and isotope scattering, and wave-like tunnelling between branches, on forces from r²SCAN+rVV10", "program": "The DFT code, phono3py 4.13 and FourPhonon 1.3, with our own scripts for the force constants", "known_error": "In our test of r²SCAN near 300 K on 44 crystals that are bonded in three dimensions, it lay typically 13% above single crystals' measured values and 50% above polycrystals', and one in ten was off by a factor of 2."}, "notes": ["The crystal is taken as perfectly ordered, and any mixing of its elements on one kind of site, as in a solid solution, would usually lower the conductivity, and greatly if their masses differ widely.", "The conductivity is a mean over directions, for the perfect lattice as it is at 0 K, whether or not that survives to this temperature.", "The force constants were fitted to the forces in 140 randomly displaced supercells, with Born charges found by perturbation theory with r²SCAN.", "The strongest bonds set the cubic forces' share, which says little of a loosely held atom.", "The carriers' medians are weighted by the heat that each mode carries, and that of the free path needn't be the product of the other two. These medians follow whichever modes still carry the heat, so more scattering can raise them.", "Branches are counted from the lowest at each wavevector.", "The phonons' mesh has 1,215 wavevectors, and a listed mode's share of the heat is that of all its equivalent wavevectors together. The modes nearest Γ also stand for the longer waves that the mesh misses, so their shares, and those of the lowest frequencies, depend on the mesh.", "Tunnelling between branches is in the conductivity, and is left out of the shares of the heat and of the medians.", "Wavevectors q are in the reciprocal axes of the conventional cell.", "The values leave out spin–orbit coupling.", "The remaining notes are on the crystal's structure and ground state.", "r²SCAN+rVV10 puts Cu's and Ag's filled d levels too high, so such a compound's gap is typically 0.6 to 1.1 eV too narrow, and can close."], "caution": "The crystal's structure or ground state is in some doubt; see the notes after the results.", "values": {"conductivity_W_per_m_K": 1.2, "conductivity_by_axis_W_per_m_K": {"a": 1.2, "b": 1.2, "c": 1.2}, "isotopically_pure_conductivity_W_per_m_K": 1.2, "conductivity_in_100_nm_grains_W_per_m_K": 0.92, "conductivity_by_axis_within_one_100_nm_grain_W_per_m_K": {"a": 0.98, "b": 0.98, "c": 0.79}, "frequency_below_which_heat_is_carried_in_100_nm_grains_cm-1": {"50%": 40, "90%": 164}, "percent_of_heat_by_the_lowest_three_branches_in_100_nm_grains": 55, "lattice_thermal_diffusivity_mm2_per_s": 0.81, "isochoric_heat_capacity_MJ_per_m3_K": 1.52, "heat_carriers": {"median_free_path_nm": 21, "median_speed_km_per_s": 1.6, "median_lifetime_ps": 11, "percent_of_heat_capacity_that_carries_half_the_heat": 0.73}, "frequency_below_which_heat_is_carried_cm-1": {"50%": 27, "90%": 115}, "percent_of_heat_by_frequency_cm-1": {"0 to 20": 34, "20 to 40": 29, "40 to 60": 13, "60 to 80": 9, "80 to 100": 3, "100 to 120": 2, "120 to 140": 2, "140 to 160": 0, "160 to 180": 3, "over 180": 5}, "percent_of_heat_by_branch": {"1": 24, "2": 20, "3": 23, "4": 5, "5": 3, "6": 4, "7 to 24": 22}, "modes_that_carry_the_most_heat": [{"branch": 3, "at": "q = (1/9, 0, 0)", "equivalent_wavevectors": 4, "frequency_cm-1": 18, "speed_km_per_s": 3.2, "lifetime_ps": 50, "percent_of_heat": 5.8}, {"branch": 3, "at": "q = (0, 0, 1/15)", "equivalent_wavevectors": 2, "frequency_cm-1": 17, "speed_km_per_s": 3.3, "lifetime_ps": 100, "percent_of_heat": 5.6}, {"branch": 3, "at": "q = (1/9, 0, 1/15)", "equivalent_wavevectors": 8, "frequency_cm-1": 27, "speed_km_per_s": 3.2, "lifetime_ps": 21, "percent_of_heat": 4.1}, {"branch": 1, "at": "q = (1/9, 0, 1/15)", "equivalent_wavevectors": 8, "frequency_cm-1": 10, "speed_km_per_s": 1.4, "lifetime_ps": 77, "percent_of_heat": 3.0}, {"branch": 1, "at": "q = (1/9, 0, 0)", "equivalent_wavevectors": 4, "frequency_cm-1": 12, "speed_km_per_s": 2.0, "lifetime_ps": 56, "percent_of_heat": 2.7}, {"branch": 2, "at": "q = (1/9, 0, 0)", "equivalent_wavevectors": 4, "frequency_cm-1": 13, "speed_km_per_s": 2.3, "lifetime_ps": 41, "percent_of_heat": 2.4}, {"branch": 2, "at": "q = (0, 0, 1/15)", "equivalent_wavevectors": 2, "frequency_cm-1": 11, "speed_km_per_s": 2.1, "lifetime_ps": 90, "percent_of_heat": 2.0}, {"branch": 1, "at": "q = (0, 0, 1/15)", "equivalent_wavevectors": 2, "frequency_cm-1": 11, "speed_km_per_s": 2.1, "lifetime_ps": 90, "percent_of_heat": 2.0}], "heat_capacity_weighted_anharmonic_linewidth_percent_of_frequency": 3.8, "cubic_forces_at_classical_thermal_displacements_percent_of_harmonic": 23, "four_phonon_percent_of_heat_carrying_phonons_scattering": 13, "tunnelling_percent_of_conductivity": 11}, "structure": {"cell": {"a": 6.884, "c": 4.455}, "sites": [["Ag", "2a", 0, 0, 0], ["Sc", "2c", 0, 0.5, 0.1934], ["Te", "4e", 0.2005, 0.7005, 0.7058]], "relaxed_in": "r²SCAN+rVV10", "starting_structure": "a calculated one, made by putting other elements into a structure from the Materials Project or the Crystallography Open Database and relaxing it with the learned potential PET-OMat"}, "ground_state": {"method": "r²SCAN+rVV10", "program": "dft", "energy_above_hull_meV_per_atom": 18, "magnetic_order": "none"}, "notes_on_the_results": {"notes": ["The conductivity would be 14% higher without four-phonon scattering, and unchanged in the relaxation-time approximation.", "Our own correction for the longest sound waves, which phono3py's mesh samples poorly, gives 13% of the conductivity.", "The grains' walls are taken to scatter every phonon. The conductivity in grains includes 0.13 W/(m K) of tunnelling, which was calculated again with the walls' scattering added to the modes' widths. The values by axis within one grain include tunnelling.", "Tunnelling isn't calculated again for the mean values without four-phonon scattering and with one isotope of each element, but is held at 0.13 W/(m K).", "By the fitted force constants, the lowest optical mode at Γ is 41 cm⁻¹, with 65% of its kinetic energy on Ag and 35% on Te; and the lowest mode of the waves that double the cell, at A, is 34 cm⁻¹, moving the atoms mostly perpendicular to c, with 59% of its kinetic energy on Ag and 41% on Te. Under 40 cm⁻¹ the fit can be off by tens of cm⁻¹, and can hide a weak instability. A mode can be low because its atoms are heavy, so these shares needn't show which atom is held most loosely.", "A separate calculation of its harmonic spectrum, by frozen waves, found no imaginary mode at its own wavevectors.", "The remaining notes are on the crystal's structure and ground state.", "Another structure of this formula, one built by analogy with a form of AgScSe₂, in space group P-3m1, lies 14 meV per atom below the crystal."]}, "run_times": {"this_property": ["Drawing of randomly displaced supercells: 1 s on 4 vCPUs (AMD EPYC).", "r²SCAN+rVV10 single point, 114 runs: from 5 s (32 atoms, 2×2×2 k-mesh) to 49 s (40 atoms, 6 k-points) on 16 vCPUs, summing to 31 min.", "r²SCAN+rVV10 single point, 30 runs: from 20 s (24 atoms, 2×2×2 k-mesh) to 48 s (24 atoms, 12 k-points) on 4 vCPUs (Intel Xeon), summing to 16 min.", "r²SCAN DFPT permittivity and Born charges with their ground state (8 atoms, 180 k-points, further k-points of its own for the field's response): 73 s on 16 vCPUs (Intel Xeon).", "phono3py and FourPhonon, phonon Boltzmann transport with three-phonon scattering and randomly sampled four-phonon processes, after a fit of force constants to given forces (8 atoms, 1,215 three-phonon q-points): 2.7 min on 16 vCPUs (AMD EPYC).", "Together these used 10 vCPU-hours."]}}